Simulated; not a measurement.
{"formula": "P2S7", "space_group": "P2_1/c", "property": "lattice thermal conductivity", "of": {"temperature_K": 600}, "method": {"name": "the phonons' Boltzmann equation with three-phonon, four-phonon and isotope scattering, and wave-like tunnelling between branches, on forces from r²SCAN+rVV10", "program": "The DFT code, phono3py 4.13 and FourPhonon 1.3, with our own scripts for the force constants", "known_error": "Our test against measurement left out runs that failed such a check."}, "notes": ["An element's sites are numbered in the order in which the structure lists them.", "Wavevectors q are in the reciprocal axes of the conventional cell.", "The remaining notes are on the crystal's structure and ground state.", "The gap in r²SCAN+rVV10 is typically 20 to 30% too narrow, by our tests."], "caution": "Some of these results are doubtful; see the notes after them.", "values": {"conductivity_W_per_m_K": null}, "structure": {"cell": {"a": 6.506, "b": 10.755, "c": 12.64, "beta": 93.64}, "sites": [["P", "4e", 0.02, 0.1824, 0.1005], ["P", "4e", 0.3432, 0.7059, 0.8197], ["S", "4e", 0.0325, 0.6461, 0.8224], ["S", "4e", 0.0766, 0.2204, 0.9414], ["S", "4e", 0.1533, 0.6571, 0.1058], ["S", "4e", 0.2336, 0.0708, 0.1548], ["S", "4e", 0.2875, 0.6205, 0.3942], ["S", "4e", 0.404, 0.7404, 0.6605], ["S", "4e", 0.4476, 0.0969, 0.6187]], "relaxed_in": "r²SCAN+rVV10", "starting_structure": "a calculated one from the Materials Project"}, "ground_state": {"method": "r²SCAN+rVV10", "program": "dft", "energy_above_hull_meV_per_atom": 0, "magnetic_order": "none"}, "notes_on_the_results": {"notes": ["The conductivity isn't settled, since much of the heat would pass by tunnelling between modes, which this method overestimates in a crystal of weakly bound layers, chains or molecules.", "The solution itself came to 0.53 W/(m K), as a mean over directions. That and the figures below may be far off, and count as no values. The force constants were fitted to the forces in 70 randomly displaced supercells, with Born charges found by perturbation theory with r²SCAN.", "By direction, the solution came to 0.50 W/(m K) along a, 0.30 along b and 0.78 along c. The lowest isn't settled, since much of it is tunnelling between modes, which this method overestimates across weakly bound layers or chains. The middle principal value, 0.50, may be too high, since 45% of it is tunnelling between modes, which this method overestimates across weakly bound chains or molecules.", "The heat capacity is 1.60 MJ/(m³ K). In displacements as large as classical thermal motion's, the cubic forces are 22% of the harmonic ones. The strongest bonds set that figure, which says little of a loosely held atom. Over all the modes, most of which carry little heat, the phonons' widths are on average 6.6% of their frequencies, and would be 3.3% without four-phonon scattering. Four-phonon collisions make 25% of the scattering of those that carry the heat.", "Half of the heat is carried by phonons below 36 cm⁻¹, and nine tenths below 206, in a spectrum that reaches 716 and whose widest gap runs from 542 to 671. Half is carried by free paths of over 2.8 nm, in modes that hold 1.6% of the heat capacity. Half is carried by phonons that are faster than 1.6 km/s, and half by those that live longer than 1.7 ps. These medians follow whichever modes still carry the heat, so more scattering can raise them.", "By frequency, in steps of 25 cm⁻¹ from zero, the shares of the heat are 32, 31, 8, 4, 3, 3, 2, 6, 4 and 3%, with 4% above 250. By branch, counted from the lowest at each wavevector, the first 6 carry 13, 19, 12, 6, 5 and 3%, and the other 102 together 41%.", "These are the 8 modes with the largest shares of the heat on this mesh of 175 wavevectors, each with its number of equivalent wavevectors, its frequency, speed and lifetime, and their joint share: branch 2 at q = (1/7, 0, 0), ×2, 16 cm⁻¹, 2.5 km/s, 11 ps, 2.7%; branch 3 at q = (0, 0, 1/5), ×2, 21 cm⁻¹, 3.9 km/s, 6.7 ps, 2.6%; branch 1 at q = (1/7, 1/5, 0), ×4, 16 cm⁻¹, 2.3 km/s, 5.9 ps, 2.0%; branch 3 at q = (0, 1/5, 1/5), ×4, 22 cm⁻¹, 3.0 km/s, 3.8 ps, 1.9%; branch 2 at q = (0, 0, 1/5), ×2, 9 cm⁻¹, 2.1 km/s, 16 ps, 1.8%; branch 2 at q = (0, 1/5, 1/5), ×4, 19 cm⁻¹, 2.3 km/s, 6.1 ps, 1.8%; branch 3 at q = (0, 1/5, 0), ×2, 19 cm⁻¹, 2.9 km/s, 5.8 ps, 1.6%; branch 4 at q = (1/7, 1/5, 0), ×4, 30 cm⁻¹, 2.9 km/s, 3.0 ps, 1.6%. The modes nearest Γ also stand for the longer waves that the mesh misses, so their shares, and those of the lowest frequencies, depend on the mesh. The four-phonon rates are sampled at random, so the lifetime and share of a mode that is scattered mostly that way can be far off.", "It would be 26% higher without four-phonon scattering, the same with one isotope of each element, and the same by relaxation times, which treat every collision as resisting the flow. Tunnelling between modes gives 44% of it, or 0.23 W/(m K), which is left out of the shares of the heat above. Our own correction for the longest sound waves, which phono3py's mesh samples poorly, gives 7% of the conductivity. In grains of 100 nm, whose walls scatter every phonon, it is 0.51 W/(m K), or 96% as much. That includes 0.23 W/(m K) of tunnelling, which was calculated again with the walls' scattering added to the modes' widths. Of the heat in those grains, tunnelling aside, half is carried below 38 cm⁻¹ and nine tenths below 210, and the lowest three branches carry 42%. Tunnelling isn't calculated again for the mean values without four-phonon scattering and with one isotope of each element, but is held at 0.23 W/(m K).", "By the fitted force constants, the lowest optical mode at Γ is 23 cm⁻¹, moving the atoms mostly along c, with 78% of its kinetic energy on S (15% on S4 and 15% on S5) and 22% on P (12% on P1); and the lowest mode of the waves that double the cell, at q = (0, 1/2, 0), is 14 cm⁻¹, moving the atoms mostly along c, with 78% of its kinetic energy on S (13% on S4 and 13% on S5) and 22% on P (12% on P1 and 10% on P2). Under 40 cm⁻¹ the fit can be off by tens of cm⁻¹, and can hide a weak instability. A mode can be low because its atoms are heavy, so these shares needn't show which atom is held most loosely.", "At 600 K its phonons are strongly damped. Heat then also shifts their frequencies, which is left out, and can change the value by a third or more.", "A separate calculation of its harmonic spectrum, by frozen waves, found no imaginary mode at its own wavevectors."]}, "run_times": {"this_property": ["Drawing of randomly displaced supercells: 3 s on 4 vCPUs (AMD EPYC).", "r²SCAN+rVV10 single point, 74 runs: from 12 s (144 atoms, 1 k-point) to 1.7 min (180 atoms, 2×2×2 k-mesh) on 16 vCPUs (AMD EPYC), summing to 34 min.", "r²SCAN DFPT permittivity and Born charges with their ground state (36 atoms, 24 k-points, further k-points of its own for the field's response): 60 s on 16 vCPUs (AMD EPYC).", "phono3py and FourPhonon, phonon Boltzmann transport with three-phonon scattering and randomly sampled four-phonon processes, after a fit of force constants to given forces (36 atoms, 175 three-phonon q-points): 15 min on 16 vCPUs (AMD EPYC).", "Together these used 13 vCPU-hours."]}}